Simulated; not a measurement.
{"formula": "AgCrTiS4", "space_group": "I2_12_12_1", "property": "band gap and magnetic moments under pressure", "method": {"name": "r²SCAN, from cells of slightly less and more volume with the shape and atoms relaxed, at 0 K", "program": "dft", "known_error": "In our tests of r²SCAN on nine mostly stiff crystals without moments, the gap's dE/d ln V was on average 1.0 eV from the measured one and its dE/dP 7 meV per GPa, though a soft crystal's error per GPa can be many times that, and those tests say nothing of a magnet's slopes."}, "notes": ["The remaining notes are on the crystal's structure and ground state.", "r²SCAN can choose the wrong magnetic order, or give one to a crystal that really has none."], "caution": "The crystal's structure or ground state is in some doubt; see the notes after the results.", "values": {"gap_slope_with_pressure_meV_per_GPa": -31.1, "gap_slope_with_log_volume_eV": 2.65, "least_direct_gap_slope_with_log_volume_eV": 2.65, "log_moment_slope_with_log_volume": 0.43, "hydrostatic_bulk_modulus_GPa": 85.2}, "structure": {"cell": {"a": 7.219, "b": 7.323, "c": 10.188}, "sites": [["Ag", "4c", 0, 0.25, 0.1273], ["Cr", "4a", 0.4984, 0, 0.25], ["Ti", "4b", 0.25, 0.766, 0], ["S", "8d", 0.003, 0.4764, 0.5114], ["S", "8d", 0.2201, 0.2516, 0.7376]], "relaxed_in": "r²SCAN", "starting_structure": "a calculated one from the Materials Project"}, "ground_state": {"method": "r²SCAN", "program": "dft", "energy_above_hull_meV_per_atom": 4, "band_gap_eV": 0.18, "magnetic_order": "antiferromagnetic"}, "notes_on_the_results": {"notes": ["With 1% less and more volume (steps of 0.01 in ln V), and the shape and atoms relaxed, in the same magnetic order, the pressure changes by +0.87 and −0.83 GPa, which is a bulk modulus of 85.2 GPa. Each 1% of volume changes a by 0.34%, b by 0.30% and c by 0.36%.", "The r²SCAN gap changes by −26 meV when squeezed and by +27 meV when stretched, so dE/d ln V is 2.65 eV and dE/dP is −31.1 meV per GPa.", "The gap stays direct, so the least direct gap has nearly the same slope.", "The integral of the spin density's size, which is 0.50 μB per atom, changes by −0.43% when squeezed and by +0.43% when stretched, so d ln m/d ln V is 0.43.", "The remaining notes are on the crystal's structure and ground state.", "The crystal's relaxation began in space group C2 with 14 atoms in the primitive cell, and ended within 0.03 Å of the higher symmetry of space group I2_12_12_1.", "Calculated moments can open a gap as narrow as this crystal's in one that is really a metal, as r²SCAN's do in TaSe₂, though a real gap may also be wider."]}, "run_times": {"this_property": ["r²SCAN relaxation in a fixed cell, 7 runs (28 atoms, 72 k-points, spin-polarised): from 64 s (5 steps) to 5.6 min (7 steps) on 16 vCPUs, summing to 21 min.", "r²SCAN single point with band energies, 3 runs (28 atoms, 72 k-points, bands at 91 k-points, spin-polarised): 76 s to 4.4 min each on 16 vCPUs, summing to 7.9 min.", "Together these used 7.8 vCPU-hours."]}}